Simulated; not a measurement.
{"formula": "C2H7ClN4O4S", "space_group": "P-1", "property": "spin–orbit splittings at the band edges", "method": {"name": "r²SCAN with spin–orbit coupling", "program": "dft", "known_error": "In our tests on 11 semiconductors with no atom heavier than tellurium, r²SCAN's split-off energies were typically 5% under the measured ones (in Carrier and Wei, arXiv:cond-mat/0403409), while its gaps are usually too narrow, and its spin splittings have had only one test against measurement (Sakano et al., arXiv:1205.3005)."}, "notes": ["The bands, and so the gap, were made self-consistent with spin–orbit coupling, with no atom moved.", "The crystal has an inversion, which with time reversal keeps every level twofold, so no band's spins are split.", "Coordinates of k are in the reciprocal axes of the conventional cell.", "The remaining notes are on the crystal's structure and ground state.", "In a crystal of molecules, the gap in r²SCAN+rVV10 was typically 35 to 45% narrower than by G₀W₀ in our tests."], "values": {"r²SCAN_gap_without_the_coupling_eV": 3.58, "r²SCAN_gap_with_the_coupling_eV": 3.57, "valence_top_at": "near k = (−0.5, 0.02, 0.48)", "conduction_bottom_at": "near k = (0.5, −0.25, 0.25)", "valence_spin_splitting_meV": 0, "valence_spin_splitting_coefficient_α_eV_Å": 0, "conduction_spin_splitting_meV": 0, "conduction_spin_splitting_coefficient_α_eV_Å": 0}, "structure": {"cell": {"a": 5.718, "b": 8.498, "c": 8.868, "alpha": 109.51, "beta": 92.93, "gamma": 105.52}, "sites": [["C", "2i", 0.0652, 0.2404, 0.1963], ["C", "2i", 0.2092, 0.5885, 0.6719], ["H", "2i", 0.0418, 0.4658, 0.1818], ["H", "2i", 0.0671, 0.0125, 0.2236], ["H", "2i", 0.1505, 0.8893, 0.6846], ["H", "2i", 0.1493, 0.3548, 0.7067], ["H", "2i", 0.3122, 0.3545, 0.0783], ["H", "2i", 0.3254, 0.1528, 0.0758], ["H", "2i", 0.3803, 0.403, 0.5934], ["O", "2i", 0.1442, 0.8104, 0.2596], ["O", "2i", 0.2812, 0.5951, 0.0711], ["O", "2i", 0.3759, 0.8825, 0.0666], ["O", "2i", 0.4318, 0.1693, 0.719], ["N", "2i", 0.0109, 0.8895, 0.7523], ["N", "2i", 0.0272, 0.6212, 0.7637], ["N", "2i", 0.2343, 0.2433, 0.0989], ["N", "2i", 0.2564, 0.4417, 0.6644], ["S", "2i", 0.3613, 0.7186, 0.5792], ["Cl", "2i", 0.3456, 0.7813, 0.1712]], "relaxed_in": "r²SCAN+rVV10", "starting_structure": "a measured one from the Crystallography Open Database"}, "ground_state": {"method": "r²SCAN+rVV10", "program": "dft", "energy_above_hull_meV_per_atom": 502, "magnetic_order": "none"}, "notes_on_the_results": {"notes": ["Without the coupling, neither edge is a threefold level that lies clear of the other bands, so no split-off energy is given.", "The remaining notes are on the crystal's structure and ground state.", "Its volume ends 8% smaller than in the measured structure from which it began. The calculation leaves out thermal and zero-point expansion."]}, "run_times": {"this_property": ["r²SCAN single point, 2 runs (38 atoms): 6 s (36 k-points) and 14 s (120 k-points) on 16 vCPUs (Intel Xeon).", "r²SCAN single point with band energies, 3 runs (38 atoms, 36 k-points): from 8 s (bands at 15 k-points) to 17 s (bands at 117 k-points) on 16 vCPUs (Intel Xeon), summing to 37 s.", "r²SCAN+SOC single point with band energies (38 atoms, 36 k-points, with a search for the band edges over many further k-points): 96 s on 16 vCPUs (Intel Xeon).", "Together these used 41 vCPU-minutes."]}}